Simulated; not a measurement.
{"formula": "RbNa2TlI4", "space_group": "P2/m", "property": "orbital make-up of the electronic states", "method": {"name": "r²SCAN+rVV10, with Löwdin's projections of the states", "program": "our DFT code", "known_error": "In our tests on 61 crystals, our DFT code and VASP agreed within 0.05 eV on a centre and 1 point on a share nine times in ten, but another choice of orbitals often changes a share by 10 to 60% of itself, and typically moves a centre by 0.1 eV, or by 0.3 for an early metal's d and 0.7 for a metal's p."}, "notes": ["Our DFT code projects the states on free atoms' orbitals, made orthogonal by Löwdin's method, and our own script averages over energy, so counts and shares are approximate.", "A shell's centre is the mean energy of the middle 80% of its filled states, over all its element's atoms, and its marks are the means around their 10% and 90% points. Its count includes its share of the bonds, so a formally empty shell has one too.", "Energies are from the valence-band top, and states are counted down to −17 eV. A shell may have gaps between its marks, so its centre is a mean and needn't be a level. Weight in a distant band can pull a mark far out, and the centre too.", "The shares of the highest filled and the lowest empty state are means over any states that are degenerate with them. Those within 0.3 eV can differ, since a flatter band nearby can outweigh that state.", "The rest of the states lies in shells that aren't named, such as most elements' outer s, or in no orbital, as between the atoms. Most metals' empty p shells aren't projected on, so their neighbours' counts and shares take in part of that weight.", "These states are calculated without spin–orbit coupling, which would split I 5p, Rb 4p and Tl 6p.", "The remaining notes are on the crystal's structure and ground state.", "Without spin–orbit coupling, the gap in r²SCAN+rVV10 of a halide of Tl or Pb is typically about 10% too narrow.", "With spin–orbit coupling a gap in r²SCAN+rVV10 is usually too narrow, so it needn't be nearer the real one than the gap without."], "values": {"filled_shells": {"Rb 4p": {"electrons_per_atom": 6.0, "centre_eV": -9.99, "lower_mark_eV": -10.2, "upper_mark_eV": -9.9}, "Tl 6s": {"electrons_per_atom": 2.0, "centre_eV": -3.93, "lower_mark_eV": -4.6, "upper_mark_eV": -0.3}, "Tl 6p": {"electrons_per_atom": 0.9, "centre_eV": null, "lower_mark_eV": null, "upper_mark_eV": -1.1}, "I 5p": {"electrons_per_atom": 5.6, "centre_eV": -1.27, "lower_mark_eV": -2.1, "upper_mark_eV": -0.6}}, "shares_within_0.3_eV_of_the_valence_band_top_percent": {"I 5p": 79, "Tl 6s": 19, "the rest": 1}, "shares_within_0.3_eV_of_the_conduction_band_bottom_percent": {"Tl 6p": 67, "I 5p": 10, "the rest": 23}, "shares_of_the_highest_filled_state_percent": {"I 5p": 78, "Tl 6s": 21, "the rest": 1}, "shares_of_the_lowest_empty_state_percent": {"Tl 6p": 72, "I 5p": 12, "the rest": 16}}, "structure": {"cell": {"a": 8.163, "b": 4.718, "c": 8.474, "beta": 108.74}, "sites": [["Rb", "1a", 0, 0, 0], ["Na", "1f", 0, 0.5, 0.5], ["Na", "1g", 0.5, 0, 0.5], ["Tl", "1e", 0.5, 0.5, 0], ["I", "2m", 0.2454, 0, 0.7207], ["I", "2n", 0.266, 0.5, 0.2829]], "relaxed_in": "r²SCAN+rVV10", "starting_structure": "a calculated one from the Alexandria database"}, "ground_state": {"method": "r²SCAN+rVV10", "program": "our DFT code", "energy_above_hull_meV_per_atom": 19, "magnetic_order": "none"}, "notes_on_the_results": {"notes": ["Part of Tl 6p lies far down, among the s bands, which pull its lower mark down to −11.5 eV, and can pull its centre too, which comes out at −3.02 eV, so neither is given as a value.", "The highest energy at which Rb 4p holds most of the states is −9.82 eV, and the next band begins 5.10 eV above that."]}, "run_times": {"this_property": ["Our DFT code, r²SCAN+rVV10 single point with density of states (8 atoms, 72 k-points, 588-point k-mesh for the density of states): 25 s on 16 vCPUs (Intel Xeon)."]}}